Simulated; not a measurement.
{"formula": "Sc3P2Te", "space_group": "P6_3/mmc", "property": "phonon-limited electrical resistivity", "method": {"name": "Harmonic phonons and their coupling to the electrons by linear response in PBEsol, with spin–orbit coupling, and then the Boltzmann equation, whose result our own script scales to the converged plasma energy", "program": "dft", "known_error": "In our tests on 16 heavy metals it gave 0.6 to 1.3 times the measured resistivities, and typically 0.85 times."}, "notes": ["The mesh of phonons stands for a supercell 11 Å wide. The electrons' smearing of 0.4 eV, with which the phonons were calculated, can hide a weak charge-density wave. For the sums over the Fermi surface, the phonons and their coupling were interpolated onto a much denser mesh.", "The resistivity that is given without an axis is the inverse of the conductivity's mean over directions, the mean free path is a mean too, and the plasma energy a root mean square.", "In our tests on 19 superconductors, which were without spin–orbit coupling, λ in PBEsol missed the value inferred from experiment by a factor of 1.4 on average.", "It's in PBEsol since we don't run r²SCAN's linear response with spin–orbit coupling."], "caution": "Some of these results are doubtful; see the notes after them.", "structure": {"cell": {"a": 3.865, "c": 19.256}, "sites": [["Sc", "2a", 0, 0, 0], ["Sc", "4f", "1/3", "2/3", 0.1481], ["P", "4f", "1/3", "2/3", 0.5783], ["Te", "2b", 0, 0, 0.25]], "relaxed_in": "r²SCAN", "starting_structure": "a calculated one from the Alexandria database"}, "values": {"resistivity_300K_microohm_cm": 17, "resistivity_by_axis_300K_microohm_cm": {"a": 12, "c": 450}, "resistivity_rise_300K_percent_per_K": 0.4, "resistivity_77K_microohm_cm": 1.6, "resistivity_of_8nm_wire_along_best_of_three_axes_300K_microohm_cm": 26, "current_weighted_mean_free_path_300K_nm": 15, "drude_lifetime_300K_fs": 29, "electronic_thermal_conductivity_by_wiedemann_franz_300K_W_per_m_K": 42, "plasma_energy_eV": 3.1, "plasma_energy_by_axis_eV": {"a": 3.8, "c": 0.59}, "root_mean_square_fermi_speed_1e6_m_per_s": 0.53, "states_of_both_spins_at_fermi_level_per_eV_per_atom": 0.27, "electron_phonon_coupling_lambda": 0.13, "transport_electron_phonon_coupling": 0.16, "phonon_energy_below_which_half_of_the_transport_coupling_lies_meV": 26, "phonon_energy_below_which_half_of_the_resistivity_at_77K_lies_meV": 21}, "ground_state": {"method": "r²SCAN", "program": "dft", "energy_above_hull_meV_per_atom": 0, "magnetic_order": "none"}, "notes_on_the_results": {"notes": ["The values aren't for the structure given, but for the one to which it relaxes again in PBEsol without spin–orbit coupling, where its volume is 3.8% smaller.", "In μΩ cm, the resistivity is 1207 times the transport coupling, λ_tr, over the square of the plasma energy in eV, times 0.90 for how fully 300 K excites the phonons, and times 0.98 for the rest: the current favours the states that scatter least, and the bands change within kT of the Fermi level. The rise with temperature and the value at 77 K are by Ziman's formula, which at 77 K lay 10 to 80% above the full Boltzmann equation in our tests.", "The wire is a square one along a, the best of three directions at right angles, whose walls scatter every electron diffusely. Wires in other directions may differ: in our two tests on cubic metals, they gave up to 7% more in NiAl, and about twice as much in ReO₃.", "The mean free path isn't scaled to the converged plasma energy, and its convergence with the mesh for the Fermi surface wasn't checked. With an eighth of the points on the mesh for the Fermi surface, the resistivity comes out 2% lower, and changes by up to 2% along single directions, and the wire's differs by 1%. The full mesh's density of states is within 3% of the converged one. The phonons' own mesh wasn't refined. The phonons were calculated directly at none of the wavevectors that would double the primitive cell, so an instability there could be missed."]}, "run_times": {"this_property": ["PBEsol single point, 2 runs (12 atoms): 11 s (72 k-points) and 19 s (507 k-points) on 4 vCPUs (Intel Xeon).", "PBEsol relaxation (12 atoms, 200 k-points, 5 steps): 28 s on 4 vCPUs (Intel Xeon).", "PBEsol+SOC DFPT electron–phonon coupling with its ground state, Boltzmann resistivity and Eliashberg equations (12 atoms, 243 k-points, 9-point q-mesh, 4,608-point fine k- and q-mesh): 96 min on 60 vCPUs (Intel Xeon).", "Together these used 97 vCPU-hours."]}}